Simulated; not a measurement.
{"material": "amorphous Ge₁₅Te₄₆Se₃₉", "nominal_atomic_percent": {"Ge": 15.0, "Se": 39.0, "Te": 46.0}, "how_its_cells_were_made": "A learned potential (a NEP) cooled 6 melts of about 100 atoms (starting temperature 1200 K) at 0.7 K/ps, under 0.3 GPa, and another, PET-MAD, annealed them. VASP, in r²SCAN+rVV10 without spin, then relaxed each glass's atoms and volume at 0 K. The melts were cooled under a load, which was chosen to bring six trial glasses near their measured densities. So fast a quench leaves more disorder than a real glass has, and the composition may really crystallise or unmix.", "cells": 6, "density": {"method": "The volume that VASP's r²SCAN+rVV10 gave after the learned potential's quench.", "known_error": "It was about 4% under the measured density in 32 chalcogenide glasses and films.", "g_per_cm3": 4.97}, "thermal_conductivity": {"method": "Calculated by the harmonic theory of Allen and Feldman, in r²SCAN+rVV10 without spin, by our plane-wave PAW DFT code. That relaxed each cell's atoms again at its volume, to 0.003 eV/Å, and found its force constants by perturbation theory, at 300 eV and Γ. They were interpolated to 4×4×4 wavevectors, with the long-ranged forces of the Born charges. Those forces are left out in cells 1, 2, 3 and 4, where the filled and empty levels at that k-point, which may be a defect's, lie within 0.5 eV, and the levels there are smeared by 0.05 eV. A mode's diffusivity sums its couplings to the others by the heat flux, and we gave that sum's delta function a Gaussian's standard deviation of 0.3 to 0.31 meV, which is four spacings of the lower half of the modes. The modes have Bose–Einstein statistics, and the structure is frozen at every temperature. Anharmonicity, the long free paths of sound waves, any electrons' heat and a film's interfaces are left out.", "known_error": "It usually reads low, and it failed its check on changes. For about 35 chalcogenide glasses and films at room temperature, it gave a median of about 0.75 of the measured value, and 0.6 to 1.15 for eight in ten. Most bulk selenides read about 0.7, as did Ge₂Sb₂Te₅, the best-measured film, while one laboratory's films and two Te-rich glasses mostly read high. It followed the changes among bulk Ge–Ga–Se glasses, but among like tellurides it did worse than assuming none. Other temperatures are unchecked, and many such glasses soften or crystallise below 600 K.", "numerical_tests": "In tests on about ten chalcogenide cells, another k-point moved the value at 300 K by up to 4%, and the recommended 500 eV by about 1% at most. Leaving out the Born charges' forces lowered it by 2 to 6%. VASP's force constants, with our own sum, gave 7% more in one cell. Twice the atoms moved GeSe₂'s by −1 ± 3%.", "cautions": ["Some of these results are doubtful; see the notes after them."], "at_300_k_w_per_m_k": 0.126, "its_standard_error_over_the_cells": 0.003, "by_cell_at_300_k_w_per_m_k": {"1": 0.119, "2": 0.129, "3": 0.119, "4": 0.124, "5": 0.136, "6": 0.131}, "thermal_diffusivity_at_300_k_mm2_per_s": 0.106, "by_temperature_w_per_m_k": {"100 K": 0.119, "150 K": 0.123, "200 K": 0.125, "250 K": 0.126, "300 K": 0.126, "400 K": 0.127, "500 K": 0.127, "600 K": 0.127}, "notes_on_the_results": {"cautions": ["In cells 2 and 4, some interpolated modes away from Γ are imaginary, and are left out."]}}, "minimum_thermal_conductivity": {"method": "Cahill and Pohl's formula, for comparison, with the speeds of sound from Voigt's averages of VASP's r²SCAN+rVV10 elastic constants. For those a learned potential proposed how the ions follow a strain.", "known_error": "It reads high. For about 35 chalcogenides, the value at 300 K was a median 1.3 times the measured one, and 1.1 to 2.1 for eight in ten. Such cells' Young's moduli average about 14% under the measured ones, so the speeds are probably a little low.", "longitudinal_and_transverse_speeds_km_per_s": [2.13, 1.15], "at_300_k_w_per_m_k": 0.23, "at_high_temperature_w_per_m_k": 0.24}, "thermodynamics": {"method": "Our harmonic sums over the same r²SCAN+rVV10 modes of our DFT code, at constant volume.", "known_error": "They weren't checked against measurements. They leave out anharmonicity, expansion, the glass transition and the configurational entropy.", "heat_capacity_j_per_g_k": {"100 K": 0.189, "150 K": 0.216, "200 K": 0.228, "250 K": 0.235, "300 K": 0.239, "400 K": 0.243, "500 K": 0.245, "600 K": 0.246}, "vibrational_entropy_at_300_k_j_per_k_and_mole_of_atoms": 46.1, "zero_point_energy_mev_per_atom": 22.3}, "vibrations": {"method": "Our sums over the same harmonic r²SCAN+rVV10 modes and Allen–Feldman diffusivities of our DFT code, with the cells pooled. A participation ratio is 1 where all atoms share a mode's energy equally.", "known_error": "They weren't checked against measurements. In four cells of various glasses, VASP's wavenumbers agreed within about 5 cm⁻¹ (root mean square). So small a cell describes the lowest band poorly, and overstates a localised mode's participation ratio.", "columns": ["per cent of the modes", "their mean diffusivity in mm²/s", "per cent of the conductivity at 300 K", "their mean participation ratio at Γ", "per cent of the infrared intensity at Γ, by the Born charges of cells 5 and 6"], "by_wavenumber_per_cm": {"0 to 20": [3.8, 0.413, 15.5, 0.38, 0.8], "20 to 40": [11.7, 0.249, 28.4, 0.45, 3.0], "40 to 60": [13.5, 0.179, 23.5, 0.45, 6.0], "60 to 80": [13.7, 0.126, 16.7, 0.43, 7.9], "80 to 100": [11.1, 0.08, 8.6, 0.35, 7.2], "100 to 120": [6.7, 0.045, 2.9, 0.25, 7.2], "120 to 140": [4.1, 0.02, 0.8, 0.13, 5.1], "140 to 160": [4.8, 0.016, 0.7, 0.1, 5.3], "160 to 180": [6.2, 0.017, 1.0, 0.11, 5.9], "180 to 200": [4.4, 0.008, 0.3, 0.08, 3.5], "200 to 220": [4.2, 0.006, 0.2, 0.06, 3.6], "220 to 240": [3.0, 0.005, 0.1, 0.05, 6.0], "240 to 260": [3.9, 0.015, 0.5, 0.1, 18.5], "260 to 280": [4.1, 0.015, 0.5, 0.1, 9.8], "280 to 300": [3.4, 0.009, 0.3, 0.08, 7.9], "300 to 320": [1.4, 0.004, 0.0, 0.06, 2.2]}}, "run_times": ["r²SCAN+rVV10 relaxation, perturbation theory and Allen–Feldman sums in our DFT code, 4 runs (100 atoms): 2,558 to 5,157 s each on 16 vCPUs (AMD EPYC).", "r²SCAN+rVV10 relaxation, perturbation theory with a field and Allen–Feldman sums in our DFT code, 2 runs (100 atoms): 2,809 to 2,916 s each on 16 vCPUs (AMD EPYC)."]}